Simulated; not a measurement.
{"formula": "NbCr4Al", "space_group": "F-43m", "property": "Bader charges", "method": {"name": "r²SCAN, with Bader's analysis of the density", "program": "our DFT code", "known_error": "In our tests on over 100 crystals, our DFT code's and VASP's mean charges of an element differed by 0.01 e in the median, and by about 0.3 e at most, in perchlorates, where our DFT code's match a calculation with all the electrons."}, "notes": ["A Bader charge is not an oxidation state: in a salt it's usually smaller, and in an alloy it also counts how the atoms share the space.", "Our own script averages the atoms' charges, and gives any maximum of the density on a bond between two like atoms of a non-metal or metalloid to those atoms.", "Electrons between the atoms, as in an electride, count as an atom's unless the density has a maximum there.", "The remaining notes are on the crystal's structure and ground state.", "r²SCAN puts the magnetic metals Cr, Fe and Co too low in energy beside many of their compounds, so one that has been made can seem unstable, most of all where that element is among its competing phases."], "values": {"mean_charges_e": {"Nb": 0.67, "Cr": -0.41, "Al": 0.98}, "mean_basin_volumes_Å3": {"Nb": 15.1, "Cr": 13.4, "Al": 10.1}}, "structure": {"cell": {"a": 6.805}, "sites": [["Nb", "4a", 0, 0, 0], ["Cr", "16e", 0.624, 0.624, 0.624], ["Al", "4c", 0.25, 0.25, 0.25]], "relaxed_in": "r²SCAN", "starting_structure": "a calculated one from the Alexandria database"}, "ground_state": {"method": "r²SCAN", "program": "our DFT code", "energy_above_hull_meV_per_atom": 220, "magnetic_order": "none"}, "run_times": {"this_property": ["Our DFT code, r²SCAN single point with Bader charges (6 atoms, 10×10×10 k-mesh): 18 s on 4 vCPUs (AMD EPYC)."]}}